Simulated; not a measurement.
{"formula": "CaMn4O8", "space_group": "R-3m", "property": "electric field gradients and quadrupole couplings", "method": {"name": "r²SCAN+U (U = 1.7 eV on Mn)", "program": "dft", "known_error": "In our tests on 74 crystals, none a known magnet or with a U, 83 quadrupole couplings lay typically 10% from the measured ones, but small ones can be far off, and in four salts with nearly degenerate d orbitals Fe's Mössbauer splittings were mostly 1.6 to 3 times too large."}, "notes": ["The gradients are for atoms at rest. Vzz is the tensor's principal value of largest size. A coupling is the size of eQVzz/h, for the isotope's tabulated quadrupole moment Q (Stone, IAEA, INDC(NDS)-0833, 2021). A site's number counts its element's sites in the structure's order.", "The gradients are those of the magnetic state, whose order, uneven filling of the orbitals or slight distortion can give a site a gradient or an asymmetry that the structure's symmetry forbids. Where it makes a site's atoms differ, the largest is given. An NQR line leaves out the hyperfine field of that order, which would split it.", "The remaining notes are on the crystal's structure and ground state.", "r²SCAN+U can choose the wrong magnetic order, or give one to a crystal that really has none."], "caution": "Some of these results are doubtful; see the notes after them.", "values": {"sites": {"Ca": {"Vzz_1e21_V_per_m2": -6.07, "asymmetry": 0.0, "isotope": "43Ca", "quadrupole_coupling_size_MHz": 5.99, "highest_NQR_line_MHz": 1.28}, "Mn1": {"Vzz_1e21_V_per_m2": 4.08, "asymmetry": 0.0, "Vzz_axis": "along c", "isotope": "55Mn", "quadrupole_coupling_size_MHz": 32.6, "highest_NQR_line_MHz": 9.77}, "Mn2": {"Vzz_1e21_V_per_m2": 4.35, "asymmetry": 0.38, "Vzz_axis": "at 83° to its shortest bond (to O)", "isotope": "55Mn", "quadrupole_coupling_size_MHz": 34.7, "highest_NQR_line_MHz": 10.1}, "O1": {"Vzz_1e21_V_per_m2": -4.2, "asymmetry": 0.0, "isotope": "17O", "quadrupole_coupling_size_MHz": 2.6, "highest_NQR_line_MHz": 0.781}, "O2": {"Vzz_1e21_V_per_m2": -5.58, "asymmetry": 0.73, "isotope": "17O", "quadrupole_coupling_size_MHz": 3.45, "highest_NQR_line_MHz": 0.955}}}, "structure": {"cell": {"a": 5.855, "c": 16.826}, "sites": [["Ca", "3a", 0, 0, 0], ["Mn", "3b", 0, 0, 0.5], ["Mn", "9d", 0.5, 0, 0.5], ["O", "6c", 0, 0, 0.2247], ["O", "18h", 0.1518, 0.8482, 0.1064]], "relaxed_in": "r²SCAN+U (U = 1.7 eV on Mn)", "starting_structure": "a calculated one from the Alexandria database"}, "ground_state": {"method": "r²SCAN+U", "program": "dft", "energy_above_hull_meV_per_atom": 77, "magnetic_order": "ferrimagnetic", "kind_of_order_is_decided_in_this_method": false}, "notes_on_the_results": {"notes": ["By Löwdin's projections, Mn1's d orbitals hold 5.23 electrons, and dxy + dx²−y² − (dxz + dyz)/2 − dz² is +0.05, with z along the axis of Vzz; Mn2's d orbitals hold 5.00 electrons, and dxy + dx²−y² − (dxz + dyz)/2 − dz² is +0.06, with z along the axis of Vzz. These counts move charge from anions to cations, so they compare only between sites with like neighbours, and to about 0.03 electron. A positive imbalance makes Vzz more positive, but uneven p orbitals, which aren't counted, often outweigh it.", "At Ca, O1 and O2, a coarser mesh of k-points may change the gradient by up to a quarter, or by 0.04 × 10²¹ V/m² where it is small.", "The remaining notes are on the crystal's structure and ground state.", "Another structure of this formula, one from the Materials Project in space group P-1, lies 33 meV per atom below the crystal.", "The magnetic order is undecided, since the lowest states are too close to rank with confidence.", "The electrons with a U may settle in several states, and this is the lowest that a search found in this cell.", "The crystal comes out as a metal with its U, which suits insulators: a U favours moments, and an order of charges or orbitals that would open a gap can be missed."]}, "run_times": {"this_property": ["r²SCAN+U single point with electric field gradients, 2 runs (13 atoms, spin-polarised): 19 s (675 k-points) and 37 s (11×11×11 k-mesh) on 16 vCPUs (AMD EPYC).", "r²SCAN+U single point (13 atoms, 784 k-points, spin-polarised): 28 s on 16 vCPUs (AMD EPYC).", "Together these used 22 vCPU-minutes."]}}